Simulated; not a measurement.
{"material": "amorphous Fe₅₄Co₂₄B₂₂", "nominal_atomic_percent": {"B": 22.0, "Co": 24.0, "Fe": 54.0}, "how_its_cells_were_made": "The learned potential PET-OMat-S 1.0 cooled 4 melts of about 100 atoms (starting temperature 2600 to 2800 K) at 71 to 77 K/ps, with its pressure corrected to DFT's, to 45% of their starting temperature, and then to 300 K in a few ps. VASP, in r²SCAN at one k-point, with collinear spin from a ferromagnetic start, then relaxed each glass's atoms and volume at 0 K. So fast a quench leaves more disorder than a real glass has, and the composition may really crystallise or unmix.", "cell": "Number 4 of 4. One cell's values scatter about the glass's.", "atoms_in_the_cell": {"B": 22, "Co": 24, "Fe": 54}, "structure": {"method": "A learned potential's quench, relaxed in r²SCAN by VASP.", "cubic_cell_side_angstrom": 10.06, "positions_angstrom": {"B": [[2.69, 9.9, 0.12], [2.71, 8.33, 4.77], [5.13, 9.11, 2.36], [5.58, 0.52, 5.18], [9.39, 8.1, 0.05], [5.81, 8.88, 8.19], [0.95, 5.33, 2.85], [0.37, 8.88, 6.3], [1.1, 1.47, 3.67], [6.19, 5.99, 3.52], [5.45, 4.25, 0.92], [9.75, 1.45, 4.75], [9.43, 4.49, 9.45], [8.81, 7.36, 8.54], [3.7, 6.68, 0.03], [2.27, 4.83, 6.52], [1.1, 2.36, 8.0], [7.21, 4.42, 6.24], [7.49, 2.11, 9.6], [4.89, 2.8, 7.15], [7.89, 1.21, 8.07], [8.27, 3.75, 2.55]], "Co": [[2.2, 5.51, 1.06], [9.78, 4.71, 1.35], [0.57, 4.28, 7.41], [9.21, 2.69, 8.58], [7.39, 4.44, 4.21], [1.34, 3.77, 9.63], [0.18, 8.8, 8.33], [3.98, 9.82, 8.58], [0.82, 9.22, 0.75], [2.26, 8.24, 6.91], [5.74, 6.15, 10.01], [2.54, 5.8, 8.26], [9.75, 0.83, 2.31], [1.13, 5.08, 4.95], [3.82, 9.83, 3.76], [2.25, 0.83, 1.84], [7.63, 7.43, 4.26], [8.32, 6.34, 0.28], [9.18, 9.5, 4.66], [8.97, 5.49, 5.51], [5.37, 1.57, 3.36], [2.98, 2.11, 3.78], [6.57, 9.5, 3.81], [1.66, 0.1, 5.28]], "Fe": [[8.85, 3.09, 5.97], [3.13, 8.38, 1.75], [4.14, 9.23, 6.11], [1.99, 0.5, 7.65], [5.22, 2.67, 9.32], [2.48, 6.73, 3.39], [3.84, 1.55, 5.84], [3.9, 3.97, 5.49], [3.42, 6.46, 5.77], [3.8, 3.07, 1.54], [6.76, 6.95, 8.05], [6.94, 2.94, 7.62], [8.81, 8.59, 2.28], [5.21, 4.0, 3.33], [6.51, 7.53, 2.06], [4.95, 8.46, 0.27], [4.36, 7.31, 8.03], [2.71, 4.36, 3.41], [6.2, 6.12, 5.69], [6.08, 2.78, 5.36], [7.82, 1.9, 3.55], [5.75, 0.81, 7.22], [7.24, 4.22, 9.68], [9.79, 0.85, 7.0], [7.28, 8.36, 9.98], [7.69, 0.85, 5.79], [0.61, 7.13, 1.7], [0.64, 6.62, 6.99], [8.63, 7.65, 6.4], [2.98, 3.31, 7.69], [4.83, 7.57, 4.05], [2.26, 8.01, 9.36], [5.32, 4.85, 7.57], [0.45, 7.4, 4.54], [1.42, 2.58, 5.74], [1.3, 9.19, 3.17], [0.81, 1.27, 9.85], [8.9, 5.99, 3.04], [6.28, 0.49, 9.48], [0.44, 6.24, 9.36], [6.37, 8.58, 6.04], [8.96, 2.58, 0.99], [2.99, 1.9, 9.59], [6.48, 2.53, 1.45], [8.43, 5.27, 7.77], [4.43, 5.93, 1.99], [4.49, 0.66, 1.15], [8.79, 0.25, 9.98], [9.95, 3.4, 3.71], [1.32, 2.94, 1.79], [7.0, 5.12, 1.84], [3.9, 4.6, 9.66], [6.95, 0.12, 1.68], [7.83, 9.3, 7.83]]}}, "density": {"method": "The volume that VASP's r²SCAN gave after the learned potential's quench.", "known_error": "Against 31 measured amorphous metals it was 3% high on average, and its root-mean-square error in a change was 9%.", "g_per_cm3": 7.61}}